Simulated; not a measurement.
{"formula": "Ca4BiNSe", "space_group": "Cmcm", "property": "relaxed structure and formation energy", "method": {"name": "r²SCAN+rVV10", "program": "our DFT code"}, "notes": ["A learned potential took the relaxation's first steps, and DFT finished it. No distortion of lower symmetry was looked for, except any that an order of spins or orbitals brings, so the crystal may be unstable against one.", "The values with spin–orbit coupling rest on a further run, with no atom moved. All the others leave it out. In our tests on six compounds, our DFT code and VASP differed by 0.01 eV per atom on average in the coupling's effect on the formation energy.", "The hull is built from a list of measured and predicted phases of these elements, in the same method. Most of those were relaxed by a learned potential and then loosely by DFT, which in a few left the potential's cell as it was.", "Without spin–orbit coupling, which lowers free atoms of Tl, Pb, Bi and Po, the cohesive energy is too high.", "A label such as Ca1 counts that element's sites, in the structure's order.", "The formation energy is relative to fcc Ca, rhombohedral Bi, N₂ molecules and trigonal Se.", "Our list of phases has no other structure of this formula, so none was compared.", "Without spin–orbit coupling, the gap in r²SCAN+rVV10 of a compound of Pb, Bi or Po can be far wider than the real one, as it is in PbTe and Bi₂Te₃.", "With spin–orbit coupling a gap in r²SCAN+rVV10 is usually too narrow, so it needn't be nearer the real one than the gap without."], "values": {"formation_energy_eV_per_atom": -1.471, "energy_above_hull_meV_per_atom": 92, "cohesive_energy_eV_per_atom": 4.17, "band_gap_eV": 1.09, "gap_is_direct": false, "least_direct_gap_eV": 1.43, "density_g_per_cm3": 4.41, "volume_Å3_per_atom": 24.89, "magnetic_order": "none", "formation_energy_with_spin_orbit_eV_per_atom": -1.46, "band_gap_with_spin_orbit_eV": 0.75, "least_direct_gap_with_spin_orbit_eV": 1.23, "dimensions_of_bonding": 3, "is_polar": false, "nearest_neighbours_Å": {"Ca–N": 2.36, "Ca–Bi": 3.11, "Ca–Se": 3.15}, "neighbours": {"Ca1": "1 N at 2.46 Å, 3 Se (1 at 3.15 and 2 at 3.37 Å) and 2 Bi at 3.34 Å", "Ca2": "1 N at 2.47 Å, 3 Bi (1 at 3.11 and 2 at 3.35 Å) and 2 Se at 3.35 Å", "Ca3": "2 N at 2.36 Å (180° apart), 2 Se at 3.19 Å and 2 Bi at 3.28 Å", "Bi": "9 Ca at 3.11 to 3.35 Å", "N": "6 Ca (4 at 2.36, 1 at 2.46 and 1 at 2.47 Å) [NCa₆ octahedron]", "Se": "9 Ca at 3.15 to 3.37 Å"}, "shortest_distances_of_other_pairs_Å": {"Ca–Ca": 3.33}, "lowest_mixture_of_other_formulas": [{"formula": "Ca3BiN", "space_group": "Pm-3m", "share_of_atoms": 0.714, "formation_energy_eV_per_atom": -1.254, "structure_is_from": "the Materials Project"}, {"formula": "CaSe", "space_group": "Fm-3m", "share_of_atoms": 0.286, "formation_energy_eV_per_atom": -2.337, "structure_is_from": "the Materials Project"}], "energy_above_that_mixture_meV_per_atom": 92}, "structure": {"cell": {"a": 6.67, "b": 15.609, "c": 6.694}, "sites": [["Ca", "4c", 0, 0.0895, 0.25], ["Ca", "4c", 0, 0.4051, 0.25], ["Ca", "8d", 0.25, 0.25, 0], ["Bi", "4c", 0, 0.6046, 0.25], ["N", "4c", 0, 0.247, 0.25], ["Se", "4c", 0, 0.8877, 0.25]], "relaxed_in": "r²SCAN+rVV10", "before_relaxation": {"source": "a calculated one from the Alexandria database", "space_group": "Cmcm", "cell": {"a": 6.743, "b": 15.776, "c": 6.768}, "sites": [["Ca", "4c", 0, 0.0903, 0.25], ["Ca", "4c", 0, 0.4043, 0.25], ["Ca", "8d", 0.25, 0.25, 0], ["Bi", "4c", 0, 0.6039, 0.25], ["N", "4c", 0, 0.247, 0.25], ["Se", "4c", 0, 0.8875, 0.25]]}}, "notes_on_the_results": {"notes": ["Through its 1 N and 3 Se, Ca1 shares edges with 6 Ca, and corners with 17 Ca (Ca–Se/N–Ca 85 to 180°). Through its 1 N and 2 Se, Ca2 shares edges with 4 Ca, and corners with 13 Ca (Ca–Se/N–Ca 85 to 180°). Through its 2 N and 2 Se, Ca3 shares edges with 8 Ca, and corners with 10 Ca (Ca–N/Se–Ca 95 to 178°). That count leaves out Bi.", "No moments survive from a start with parallel spins.", "The band gap is indirect, from Γ to the zone-boundary point k = (0, 1, 0). The least direct gap lies at the zone-boundary point k = (0, 1, 0). Here k is in the reciprocal axes of the conventional cell."], "on_the_method": {"known_error": "On compounds with a large volume per atom in our tests, it missed measured formation enthalpies by 0.06 eV per atom and volumes by 1.7% on average. Its competing phases and elements may have used any of our builds. Put on one zero, their energies agreed within 0.13 meV per atom in nine of ten, but about one magnetic run in fifty ended in another state."}}, "run_times": {"relaxation_and_ground_state": ["The learned potential PET-MAD, first guess at the structure, which DFT may not use (14 atoms): 10 s on 4 vCPUs (AMD EPYC).", "Our DFT code, r²SCAN+rVV10 single point, 3 runs (14 atoms): from 12 s (3×3×3 k-mesh) to 20 s (36 k-points, spin-polarised) on 4 vCPUs (AMD EPYC), summing to 47 s.", "Our DFT code, r²SCAN+rVV10 relaxation (14 atoms, 36 k-points, 5 steps): 8 s on 16 vCPUs (AMD EPYC).", "Our DFT code, r²SCAN+rVV10 single point with band energies (14 atoms, 36 k-points, bands at 51 k-points): 10 s on 16 vCPUs (AMD EPYC).", "Our DFT code, r²SCAN+rVV10 single point with band energies (14 atoms, 36 k-points, bands at 8 k-points): 13 s on 4 vCPUs (AMD EPYC).", "Our DFT code, r²SCAN+rVV10+SOC single point with band energies, 2 runs (14 atoms, 3×3×3 k-mesh): 11 s (bands at 9 k-points) and 14 s (with a search for the band edges over many further k-points) on 16 vCPUs (AMD EPYC).", "Together these used 16 vCPU-minutes."]}}